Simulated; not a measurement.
{"formula": "ScVSn", "space_group": "P4/nmm", "property": "magnetic moments under pressure", "method": {"name": "r²SCAN, from cells of slightly less and more volume with the shape and atoms relaxed, at 0 K", "program": "dft", "known_error": "In our tests of r²SCAN on three strongly magnetic metals, the net moment's fall with pressure was within 12% of the measured one in two of them, but three times too small in YFe₂, and in 29 crystals whose d ln m/d ln V was 1 or more, another meta-GGA found no magnetic order in half, and typically differed by a factor of two in the rest."}, "notes": ["r²SCAN can give V, Cr or Mn moments that are too large, or that the real metal lacks, and may then make it far too soft. In one test, on ten metals in which a third or more of the atoms were of those elements and had at least 1 μB, three bulk moduli were 24 to 43% below the measured ones, and the rest within 18%.", "The values leave out spin–orbit coupling.", "The remaining notes are on the crystal's structure and ground state.", "r²SCAN can give a metal moments that are too large, or that the real one lacks, and can choose the wrong order.", "r²SCAN's large moments on V made several metals' volumes over 5% too large in our tests."], "caution": "Some of these results are doubtful; see the notes after them.", "values": {"log_moment_slope_with_log_volume": 1.53, "hydrostatic_bulk_modulus_GPa": 81.5}, "structure": {"origin_choice": 2, "cell": {"a": 4.052, "c": 7.516}, "sites": [["Sc", "2c", 0.25, 0.25, 0.3403], ["V", "2a", 0.75, 0.25, 0], ["Sn", "2c", 0.25, 0.25, 0.7402]], "relaxed_in": "r²SCAN", "starting_structure": "a guess, made by putting other elements into a known structure and scaling its cell"}, "ground_state": {"method": "r²SCAN", "program": "dft", "energy_above_hull_meV_per_atom": 58, "magnetic_order": "antiferromagnetic"}, "notes_on_the_results": {"notes": ["With 2% less and more volume (steps of 0.02 in ln V), and the shape and atoms relaxed, in the same magnetic order, the pressure changes by +1.70 and −1.56 GPa, which is a bulk modulus of 81.5 GPa. Each 1% of volume changes a by 0.40% and c by 0.21%.", "The integral of the spin density's size, which is 0.85 μB per atom, changes by −3.11% when squeezed and by +3.00% when stretched, so d ln m/d ln V is 1.53.", "In this method a strain lowers the structure's energy, so it is mechanically unstable, and these results are for it with its symmetry kept."]}, "run_times": {"this_property": ["r²SCAN relaxation in a fixed cell, 5 runs (6 atoms, 720 k-points, spin-polarised): from 16 s (4 steps) to 30 s (2 steps) on 16 vCPUs, summing to 1.9 min."]}}